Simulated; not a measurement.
{"formula": "YbFeO3", "space_group": "Pnma", "property": "a calculation that gave no result", "of": "the electronic and static permittivities, Born charges and optical vibrations at Γ", "method": {"name": "the dielectric response, starting from the crystal as relaxed in r²SCAN+D3", "program": "our DFT code", "in_general": "Perturbation theory gives the electronic permittivity and, except in most magnets, the Born charges. Where it can't take the ground state's functional, another stands in. Harmonic vibrations give the ions' part. Against measurements, r²SCAN's electronic permittivity was typically 5% off (HSE06's 2%), at worst 31% high or 66% low, and the top frequency 3%. Across 120 crystals, r²SCAN's static permittivity was typically 4% off below 20, and 21% above. Our DFT code gives the electrons' response and force constants. A repeat uses VASP. Our own scripts take slopes where runs give only forces or Berry phases, impose symmetry and sum rules, find the modes, and apply Gonze and Lee's formulas."}, "notes": ["Its times may leave out other runs that it had begun."], "structure": {"cell": {"a": 5.551, "b": 7.511, "c": 5.205}, "sites": [["Yb", "4c", 0.0724, 0.25, 0.4783], ["Fe", "4a", 0, 0, 0], ["O", "4c", 0.457, 0.25, 0.6184], ["O", "8d", 0.1944, 0.5606, 0.6905]], "relaxed_in": "r²SCAN+D3", "starting_structure": "a measured one from the Crystallography Open Database"}, "notes_on_the_results": {"notes": ["The electrons, or their response, did not reach self-consistency."]}, "run_times": {"this_calculation": ["Our DFT code, r²SCAN+U+rVV10 single point, 3 runs (20 atoms, spin-polarised): from 92 s (54 k-points) to 8.4 min (192 k-points) on 16 vCPUs (AMD EPYC), summing to 13 min.", "Our DFT code, r²SCAN+U+rVV10 relaxation (20 atoms, 90 k-points, spin-polarised, 6 steps): 7.3 min on 16 vCPUs (AMD EPYC).", "Our DFT code, r²SCAN+U+rVV10 single point with band energies, 3 runs (20 atoms, 200 k-points, spin-polarised): from 3.5 min (bands at 20 k-points) to 8.9 min (bands at 66 k-points) on 16 vCPUs, summing to 16 min.", "Our DFT code, r²SCAN+U+rVV10 finite-difference Γ-point phonons with their ground state, with its SCF unconverged, 2 runs (20 atoms, 200 k-points, spin-polarised): 8.2 to 12 min each on 16 vCPUs (AMD EPYC).", "Together these used 15 vCPU-hours."]}}